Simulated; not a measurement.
{"formula": "Y2Co3Ga9", "space_group": "Cmcm", "property": "magnetic ground state among collinear orders", "method": {"name": "r²SCAN", "program": "dft", "known_error": "On metals of V to Ni other than oxides and halides in our tests, it told rightly whether a magnet has a net moment or is an antiferromagnet in 82 of 96, made strong magnets' net moments 14% too large on average, and gave moments to 13 of 22 that have no magnetic order. Its competing phases and elements may have used one too. Put on one zero, their energies agreed within 0.13 meV per atom in nine of ten, but about one magnetic run in fifty ended in another state."}, "values": {"magnetic_order": "none", "kind_of_order_is_decided_in_this_method": true, "net_moment_μB_per_formula_unit": 0.0}, "structure": {"cell": {"a": 12.597, "b": 7.3, "c": 9.38}, "sites": [["Y", "8g", 0.1648, 0.1674, 0.25], ["Co", "4a", 0, 0, 0], ["Co", "8e", 0.3291, 0, 0], ["Ga", "4c", 0, 0.877, 0.25], ["Ga", "8f", 0, 0.3355, 0.058], ["Ga", "8g", 0.106, 0.5587, 0.25], ["Ga", "16h", 0.166, 0.1679, 0.5699]], "relaxed_in": "r²SCAN", "starting_structure": "a calculated one from the Materials Project"}, "ground_state": {"method": "r²SCAN", "program": "dft", "energy_above_hull_meV_per_atom": 0}, "notes_on_the_results": {"notes": ["No lower state came from starting with parallel or opposed spins."]}}